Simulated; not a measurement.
{"formula": "HoFeO3", "space_group": "Pnma", "property": "Bader charges", "method": {"name": "r²SCAN+U (U = 2.5 eV on Fe), with Bader's analysis of the density", "program": "our DFT code", "known_error": "In our tests on ten compounds of lanthanides with 4f in the core, our DFT code's charge on the lanthanide was 0.03 to 0.08 e higher than VASP's, and no other element's differed by more."}, "notes": ["A Bader charge is not an oxidation state: in a salt it's usually smaller, and in an alloy it also counts how the atoms share the space.", "Our own script averages the atoms' charges, and gives any maximum of the density on a bond between two like atoms of a non-metal or metalloid to those atoms.", "The remaining notes are on the crystal's structure and ground state.", "Ho is calculated as trivalent, with its 4f electrons held in the core, so their moment and levels are left out. Its PAW file is pslibrary's, regenerated with an added f projector that was set by agreement with VASP.", "In our tests on oxides, the gap in r²SCAN with a U missed measured ones by 0.5 eV on average, and was about as often too wide as too narrow.", "r²SCAN+U can choose the wrong magnetic order, or give one to a crystal that really has none."], "structure": {"cell": {"a": 5.587, "b": 7.601, "c": 5.25}, "sites": [["Ho", "4c", 0.0707, 0.25, 0.4795], ["Fe", "4a", 0, 0, 0], ["O", "4c", 0.4574, 0.25, 0.6166], ["O", "8d", 0.1948, 0.5597, 0.6917]], "relaxed_in": "r²SCAN+U (U = 2.5 eV on Fe)", "starting_structure": "a measured one from the Crystallography Open Database"}, "values": {"mean_charges_e": {"Ho": 2.2, "Fe": 1.89, "O": -1.36}, "mean_basin_volumes_Å3": {"Ho": 12.6, "Fe": 7.3, "O": 12.0}}, "ground_state": {"method": "r²SCAN+U", "program": "our DFT code", "energy_above_hull_meV_per_atom": 0, "magnetic_order_without_4f_moments": "antiferromagnetic"}, "run_times": {"this_property": ["Our DFT code, r²SCAN+U single point with Bader charges (20 atoms, 180 k-points, spin-polarised): 38 s on 16 vCPUs (AMD EPYC)."]}}